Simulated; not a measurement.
{"formula": "CoZn", "space_group": "P4/mmm", "property": "plasma frequency and Fermi velocity", "method": {"name": "r²SCAN", "program": "The DFT code and BoltzTraP2 26.3.1", "known_error": "In our tests on 28 metals, its plasma frequencies missed the measured ones by 13% in the median and were mostly too high, most of all in the magnets Fe and FeSn, at 1.7 and 2.6 times the measured."}, "notes": ["BoltzTraP2 interpolated the bands from 371 irreducible k-points. The sums over the Fermi surface are at 300 K, without spin–orbit coupling. The plasma frequency is Drude's, unscreened. All electrons are taken to have one mean free path λ, which isn't calculated. Correlations that make electrons heavier are left out.", "These are the figures of the magnetic order that is given, and can change much with that order.", "The remaining notes are on the crystal's structure and ground state.", "r²SCAN puts the magnetic metals Cr, Fe and Co too low in energy beside many of their compounds, so one that has been made can seem unstable, most of all where that element is among its competing phases.", "r²SCAN can give a metal moments that are too large, or that the real one lacks, and can choose the wrong order."], "caution": "The crystal's structure or ground state is in some doubt; see the notes after the results.", "values": {"plasma_frequency_eV": 3.77, "rms_fermi_velocity_1e5_m_per_s": 3.29, "resistivity_times_mean_free_path_1e-16_ohm_m2": 13.5, "lowest_plasma_frequency_eV": 3.36, "highest_plasma_frequency_eV": 3.95, "resistivity_times_mean_free_path_along_best_axis_1e-16_ohm_m2": 11.4, "resistivity_times_mean_free_path_along_worst_axis_1e-16_ohm_m2": 21.8}, "structure": {"cell": {"a": 2.513, "c": 3.815}, "sites": [["Co", "1a", 0, 0, 0], ["Zn", "1d", 0.5, 0.5, 0.5]], "relaxed_in": "r²SCAN", "starting_structure": "a calculated one from the Alexandria database"}, "ground_state": {"method": "r²SCAN", "program": "dft", "energy_above_hull_meV_per_atom": 71, "magnetic_order": "antiferromagnetic"}, "notes_on_the_results": {"notes": ["The plasma frequency is 3.95 eV in the ab plane and 3.36 along c, with a root mean square of 3.77. On their own k-mesh, these sums have 0.60 states per eV and atom at the Fermi level.", "The resistivity times λ is 11.4 × 10⁻¹⁶ Ω m² in the ab plane and 21.8 along c, with a harmonic mean of 13.5.", "The remaining notes are on the crystal's structure and ground state.", "Another structure of this formula, one from Alexandria in space group P4/nmm, lies 9 meV per atom below the crystal."]}, "run_times": {"this_property": ["r²SCAN single point with band energies, 3 runs (4 atoms, 4,800 k-points, spin-polarised): from 5 s (bands at 371 k-points) to 10 s (bands at 156 k-points) on 16 vCPUs (AMD EPYC), summing to 21 s.", "BoltzTraP2, band interpolation and Boltzmann transport, 2 runs (4 atoms, 8 bands): 9 s (156 irreducible k-points) and 11 s (371 irreducible k-points) on 4 vCPUs (AMD EPYC).", "Together these used 6.9 vCPU-minutes."]}}